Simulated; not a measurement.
{"formula": "Si2SeS3", "space_group": "Cm", "property": "shifts of the vibrations at Γ with pressure", "method": {"name": "harmonic modes at Γ, from force constants by displacements in r²SCAN+rVV10, in cells with 2% less and more volume, with the shape and atoms relaxed", "program": "The DFT code, with our own scripts for the modes and their slopes", "known_error": "In our tests on 14 insulators without moments, half of 62 measured slopes, all under 10 cm⁻¹ per GPa, were met within 0.4, and nine in ten within 1.1."}, "notes": ["A Grüneisen parameter is −d ln ν/d ln V, and a slope is that times the frequency over the bulk modulus, both at zero pressure and 0 K.", "In our tests, two codes' Grüneisen parameters differed by up to 0.15 for lines above 170 cm⁻¹, and mostly by up to 0.4 for those from 90 to 150, and none under 90 was compared. For a line near 90 cm⁻¹ that pressure softens fast, they were −5.9 and −4.4.", "Polar modes are taken at their transverse frequencies.", "The cell's angles change too, so the axes' changes needn't add up to the volume's.", "The remaining notes are on the crystal's structure and ground state.", "The gap in r²SCAN+rVV10 is typically 20 to 30% too narrow, by our tests."], "caution": "Some of these results are doubtful; see the notes after them.", "structure": {"cell": {"a": 11.173, "b": 5.597, "c": 5.618, "beta": 119.97}, "sites": [["Si", "4b", 0, 0.2472, 0], ["Se", "2a", 0.3722, 0, 0.6461], ["S", "2a", 0.1181, 0, 0.9115], ["S", "2a", 0.6164, 0, 0.3186], ["S", "2a", 0.8865, 0, 0.1012]], "relaxed_in": "r²SCAN+rVV10", "starting_structure": "a calculated one from the Open Quantum Materials Database"}, "values": {"highest_mode_slope_cm-1_per_GPa": 4.0, "highest_mode_gruneisen_parameter": 0.08, "least_gruneisen_parameter_of_modes_from_50_cm-1": -0.12, "modes": [{"frequency_cm-1": 69, "symmetry": "A′", "allowed_in": "Raman and infrared", "gruneisen_parameter": 3.3, "slope_cm-1_per_GPa": 19.2, "kinetic_energy_and_motion": "S 58%, Se 39%"}, {"frequency_cm-1": 125, "symmetry": "A′", "allowed_in": "Raman and infrared", "gruneisen_parameter": 1.3, "slope_cm-1_per_GPa": 13.6, "kinetic_energy_and_motion": "S 77%, Se 20%"}, {"frequency_cm-1": 148, "symmetry": "A″", "allowed_in": "Raman and infrared", "gruneisen_parameter": -0.1, "slope_cm-1_per_GPa": -1.1, "kinetic_energy_and_motion": "Se 40%, Si 30%, S 29%"}, {"frequency_cm-1": 168, "symmetry": "A′", "allowed_in": "Raman and infrared", "gruneisen_parameter": 0.5, "slope_cm-1_per_GPa": 6.8, "kinetic_energy_and_motion": "S 80%"}, {"frequency_cm-1": 174, "symmetry": "A″", "allowed_in": "Raman and infrared", "gruneisen_parameter": -0.12, "slope_cm-1_per_GPa": -1.7, "kinetic_energy_and_motion": "S 53%, Si 46%"}, {"frequency_cm-1": 176, "symmetry": "A′", "allowed_in": "Raman and infrared", "gruneisen_parameter": 0.56, "slope_cm-1_per_GPa": 8.2, "kinetic_energy_and_motion": "S 75%, Se 19%"}, {"frequency_cm-1": 293, "symmetry": "A′", "allowed_in": "Raman and infrared", "gruneisen_parameter": -0.02, "slope_cm-1_per_GPa": -0.5, "kinetic_energy_and_motion": "S 49%, Se 29%, Si 22%"}, {"frequency_cm-1": 308, "symmetry": "A″", "allowed_in": "Raman and infrared", "gruneisen_parameter": 0.1, "slope_cm-1_per_GPa": 2.5, "kinetic_energy_and_motion": "S 45%, Si 33%, Se 22%"}, {"frequency_cm-1": 389, "symmetry": "A′", "allowed_in": "Raman and infrared", "gruneisen_parameter": 0.05, "slope_cm-1_per_GPa": 1.6, "kinetic_energy_and_motion": "S 76%, Si 16%"}, {"frequency_cm-1": 403, "symmetry": "A″", "allowed_in": "Raman and infrared", "gruneisen_parameter": 0.09, "slope_cm-1_per_GPa": 3.2, "kinetic_energy_and_motion": "S 52%, Si 46%; stretches Si–S and Si–Se"}, {"frequency_cm-1": 430, "symmetry": "A″", "allowed_in": "Raman and infrared", "gruneisen_parameter": 0.14, "slope_cm-1_per_GPa": 4.9, "kinetic_energy_and_motion": "Si 54%, S 46%; stretches Si–S"}, {"frequency_cm-1": 457, "symmetry": "A″", "allowed_in": "Raman and infrared", "gruneisen_parameter": 0.07, "slope_cm-1_per_GPa": 2.8, "kinetic_energy_and_motion": "Si 67%, S 33%; stretches Si–S"}, {"frequency_cm-1": 531, "symmetry": "A′", "allowed_in": "Raman and infrared", "gruneisen_parameter": 0.04, "slope_cm-1_per_GPa": 1.7, "kinetic_energy_and_motion": "Si 63%, S 32%; stretches Si–Se and Si–S"}, {"frequency_cm-1": 576, "symmetry": "A′", "allowed_in": "Raman and infrared", "gruneisen_parameter": 0.05, "slope_cm-1_per_GPa": 2.3, "kinetic_energy_and_motion": "Si 58%, S 41%; stretches Si–S"}, {"frequency_cm-1": 604, "symmetry": "A′", "allowed_in": "Raman and infrared", "gruneisen_parameter": 0.08, "slope_cm-1_per_GPa": 4.0, "kinetic_energy_and_motion": "Si 71%, S 28%; stretches Si–S"}], "bulk_modulus_GPa": 12, "percent_change_of_axes_for_1_percent_of_volume": {"a": 0.43, "b": 0.08, "c": 0.51}}, "ground_state": {"method": "r²SCAN+rVV10", "program": "dft", "energy_above_hull_meV_per_atom": 13, "magnetic_order": "none"}, "notes_on_the_results": {"notes": ["In its harmonic spectrum, by frozen waves, a mode at Γ or on the zone's boundary is too soft, beside the calculation's noise, to be sure of its frequency or that it's real."]}, "run_times": {"this_property": ["r²SCAN+rVV10 relaxation in a fixed cell, 9 runs (6 atoms, 245 k-points): from 6 s (1 step) to 18 s (5 steps) on 16 vCPUs (AMD EPYC), summing to 95 s.", "r²SCAN+rVV10 finite-difference Γ-point phonons with their ground state, 3 runs (6 atoms, 4×4×4 k-mesh): 24 to 40 s each on 16 vCPUs (AMD EPYC), summing to 1.7 min.", "Together these used 52 vCPU-minutes."]}}